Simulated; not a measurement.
{"what": "the Si 2p and O 1s XPS lines at a defect", "defect": "a dangling bond on Si, backed by three Si (a model of the Pb1 centre)", "place": "0.7 Å into the Si from interface 2, Si(001) under SiO₂", "stack": "SiO₂ on Si(001)", "series": ["XPS lines: the dangling bonds of one stack, in a stack of SiO₂ on Si(001)"], "model": "The clean cell has 258 atoms and is 12.2 × 12.2 Å in the plane. It repeats 18 Å of Si and 12 Å of amorphous SiO₂, with no vacuum. In the plane the Si has r²SCAN's lattice constant (a = 5.444 Å). The film is one small, fully bonded network of about 2.3 g/cm³, which stands in for the glass. The channel's atoms with one, two and three bonds to O number 2, 6 and 2 at interface 1, and 4, 5 and 2 at interface 2. The cell is one of 48 networks that were annealed by switching bonds under a model of springs, with six H atoms on chosen sorts of site. The learned potential PET-MAD relaxed the lowest, and r²SCAN chose among eight for a low energy, a clean gap, a small field in the channel and a usual density. The cell was aged until 47 anneals and pushes with PET-MAD proposed nothing that r²SCAN put 0.01 eV lower. r²SCAN then relaxed its atoms and its period. A real interface has many local structures, and this is only one.", "method": "XPS binding energies by ΔSCF in VASP 6.6.1, with plane waves to 420 eV and PAW potentials, in the screened hybrid HSE06, the meta-GGA r²SCAN and the GGA PBEsol, each self-consistent. A binding energy is the total energy with one core electron taken from one atom, less the ground state's, with the atoms held. The valence electrons relax about the hole. The hole is spherical and has no spin, and the other core electrons are frozen, so there are no multiplets, spin–orbit splittings, satellites or widths. The structures were relaxed beforehand in our DFT code's HSE06. The runs have the one k-point (¼, ¼, ¼). The electron leaves the cell, and the hole's periodic images are removed by this study's own solution of Komsa and Pasquarello's model, with the layers' calculated optical permittivities. That leaves a lone hole at its nearest interface, with the thick layer on each side going on for ever, and with any layer of under 8.5 Å between them as it is. No layer has free carriers. The defect has the lowest form that a search found near its site, from starts that were built by rule or proposed by learned potentials. It's named as it was built, and its bonds show what it became. Only a few of the added and near atoms have a hole. Most near ones were picked for a bond to an added atom or for the largest change of their potential in our DFT code, so they aren't typical. Each charge has the spin that a search for lower electronic states found in our DFT code, and keeps it with the hole. Of the charges that stayed at the defect, those given are up to three that HSE06 has lowest as the Fermi level crosses the gap of Si, with the one at its top, and the neutral one of a bare O vacancy. None under −4 was tried, and those over +4 only for some impurities and added protons. The defect's own images are removed by that model too, with static permittivities, and its cell is lined up with the clean stack at the far atoms. The PAW files are H, O and Si_GW. VASP's warning from BRMIX comes once, as a charged cell's run starts from neutral atoms' densities, and is harmless there. Where mixing didn't settle, a run went on by direct minimisation, and any error from FEXCP is that first try's.", "known_errors": "Against measurements, this study's HSE06 values (r²SCAN's at metals) were off on average by 0.32 eV (28.4%) in 55 shifts of atoms at interfaces or defects (with the right sign in 50 of the 51 of 0.3 eV or more), 0.33 eV (12.1%) in 16 shifts between layers (with the right sign in 16 of the 16 of 0.3 eV or more) and 0.42 eV (42% of a typical shift of 1 eV) in 38 lines counted from another element's or from a metal's Fermi level. Our marks are 25% with nine right signs in ten for each of the first two groups, and 0.5 eV for the third. By those, the first misses. Without GeO₂'s values, whose miss led us to change Ge's PAW file, the first group was 0.29 eV (26.6%) off, and the first misses. 49 more measured values have no calculated one. A measured peak's assignment to a bonding is itself often inferred, and some were measured on another shell, as Ga's and Ge's 3d. Of the shifts in the first two groups, Si's 36 were 0.20 eV (10.8%) off; O's 12 were 0.50 eV (32.1%) off. As a test of the frozen core, HSE06's shifts between gas molecules were set against all-electron ΔSCF in PySCF: Si 2p was, on average over 5 shifts, 0.26 eV (12%) too large; O 1s was, on average over 15 shifts, 0.02 eV (1%) off. In r²SCAN, a cell of twice the area moved six shifts in three clean stacks by up to 0.04 eV (4% of a shift of 1 eV), and a 4 × 4 mesh of k-points by up to 0.01. A shift between two layers includes this model's interface dipole. Its error can only be judged from the band offsets, which have the functional's own error too. In our DFT code's HSE06 its barrier for holes from Si into amorphous SiO₂, as a mean over its interfaces, is 0.74 eV (17%) under the median of 4 laboratories' measurements. Over this study's defects the size checks average 0.02, 0.03 and 0.07 eV at charges 0, ±1 and ±2 (about 9, 3 and 6% of the initial-state changes), though far-reaching forms have none. At ±3 and ±4, where few have one, the correction for the defect's images averages 0.4 eV (25%). No higher charge has one, so those are the least sure. ", "notes": ["An unpaired electron splits the lines of the atoms that it lies on, and the values are of the mean.", "No value is given where it wasn't run, as r²SCAN's hole had drawn electrons into an empty level. That is so in HSE06 for Si7 in charge 0.", "No value is given where the hole pulls an empty level under the filled ones, and draws electrons into it, which sudden photoemission need not do. That is so in r²SCAN and PBEsol for Si7 in charge 0."], "conventions": "A shift is positive where the binding energy is higher, and counts from a layer's mean line in the clean stack: Si 2p from that of the Si and O 1s from that of the amorphous SiO₂. A mean line is that of the layer's regular inner atoms, with their mean initial state and the mean screening of up to three of them. A shift's initial-state part is that of the core's Kohn–Sham level in the ground state, and its final-state part is the rest, which comes from how the hole is screened. Each binding energy is calculated as a difference from the same line in a gas, and put on an absolute scale by the measured Si 2p at 107.3 eV in SiH₄ (as given in Ozaki, arXiv:1607.05544, 2016) and O 1s at 539.9 eV in H₂O (as given in Huang, J. Chem. Theory Comput., 20, 7990, 2024). A shift uses no measured value. The valence edge of Si is its bulk's, at the layer's middle in the clean stack, in each functional's own bands, and a crystal's includes spin–orbit coupling. Its distance from this cell's last filled level is our DFT code's, with r²SCAN's for PBEsol. A measurement from the Fermi level is higher by that level's height over the edge. An IAO charge is an atom's charge in our DFT code's intrinsic atomic orbitals, in HSE06, without the hole. Atoms keep their numbers in the clean stack. A depth counts from the plane that divides two layers, which an interface's own atoms can lie on either side of. Both interfaces are Si(001) under SiO₂. Added atoms follow the last. A change is an atom's binding energy with the defect, less its own in the clean stack. Places in Å count from the defect's centre, with z across the layers. A size check is what a cell of twice the area, relaxed again, would add to a line's initial-state part, going by the potential at that atom in our DFT code's HSE06. The values don't include it.", "mean_lines_of_the_clean_stack": [{"line": "Si 2p", "layer": "Si", "inner_atoms": 90, "of_which_a_hole_counts_in_the_mean": 1, "shift_eV": "the zero", "Si 2p binding energy from the valence edge of Si, eV": {"HSE06": 99.15, "r²SCAN": 99.29, "PBEsol": 99.62}, "standard_deviation_of_their_initial_state_shifts_in_PBEsol_eV": 0.07, "slope_of_the_layer's_initial_state_shifts_along_z_in_PBEsol_eV_per_nm": 0.03, "part of the line that is screening by the other layers, in the continuum model, eV": 0.02}, {"line": "Si 2p", "layer": "amorphous SiO₂", "inner_atoms": 23, "of_which_a_hole_counts_in_the_mean": 3, "shift_eV": {"HSE06": 4.09, "r²SCAN": 4.21, "PBEsol": 3.82}, "Si 2p binding energy from the valence edge of Si, eV": {"HSE06": 103.24, "r²SCAN": 103.5, "PBEsol": 103.43}, "standard_deviation_of_their_initial_state_shifts_in_PBEsol_eV": 0.13, "slope_of_the_layer's_initial_state_shifts_along_z_in_PBEsol_eV_per_nm": 0.11, "part of the line that is screening by the other layers, in the continuum model, eV": -0.22}, {"line": "O 1s", "layer": "amorphous SiO₂", "inner_atoms": 42, "of_which_a_hole_counts_in_the_mean": 3, "shift_eV": "the zero", "O 1s binding energy from the valence edge of Si, eV": {"HSE06": 532.3, "r²SCAN": 532.63, "PBEsol": 532.79}, "standard_deviation_of_their_initial_state_shifts_in_PBEsol_eV": 0.1, "slope_of_the_layer's_initial_state_shifts_along_z_in_PBEsol_eV_per_nm": 0.11, "part of the line that is screening by the other layers, in the continuum model, eV": -0.22}], "the_same_atoms_in_the_clean_stack": [{"atom": "Si7", "place": "0.7 Å into the Si from interface 2", "bonds_angstrom": {"H136": 1.486, "Si17": 2.349, "Si16": 2.367, "Si8": 2.403}, "iao_charge": -0.01, "Si 2p shift, eV": {"HSE06": 0.21, "r²SCAN": 0.23, "PBEsol": 0.16}, "parts_of_PBEsol's_shift_eV": {"initial_state": -0.18, "final_state": 0.34}}, {"atom": "O235", "place": "1.4 Å into the amorphous SiO₂ from interface 2", "bonds_angstrom": {"Si160": 1.615, "Si8": 1.623}, "bond_angles_degrees": [131], "iao_charge": -0.91, "O 1s shift, eV": {"HSE06": -0.71, "r²SCAN": -0.72, "PBEsol": -0.71}, "parts_of_PBEsol's_shift_eV": {"initial_state": -0.04, "final_state": -0.67}}], "with_the_defect": [{"charge": "0", "net_spin_moment_mu_B": 1, "hirshfeld_spins_in_dft's_HSE06": {"Si7": 0.6}, "Fermi levels at which our DFT code's HSE06 has it lowest of the charges that stayed at the defect, in eV over the valence edge of Si where that layer comes nearest, in a gap of 1.13 eV": [0.0, 0.95], "place": "0.7 Å into the Si from interface 2", "atoms_with_a_hole": [{"atom": "Si7", "which": "0.0 Å from the defect's centre", "place": "0.7 Å into the Si from interface 2", "bonds_angstrom": {"Si17": 2.331, "Si16": 2.35, "Si8": 2.392}, "bond_angles_degrees": [110, 110, 111], "iao_charge": -0.12, "size_check_eV": 0.0}, {"atom": "O235", "which": "3.4 Å from the defect's centre", "place": "1.4 Å into the amorphous SiO₂ from interface 2", "bonds_angstrom": {"Si160": 1.615, "Si8": 1.622}, "bond_angles_degrees": [131], "iao_charge": -0.91, "O 1s shift, eV": {"HSE06": -0.73, "r²SCAN": -0.75, "PBEsol": -0.75}, "parts_of_PBEsol's_shift_eV": {"initial_state": -0.06, "final_state": -0.69}, "change_eV": {"HSE06": -0.02, "r²SCAN": -0.03, "PBEsol": -0.04}, "parts_of_PBEsol's_change_eV": {"initial_state": -0.01, "final_state": -0.03}, "size_check_eV": 0.0}], "near_atoms_angstrom": {"Si7": [0.0, 0.0, 0.0], "Si17": [-1.08, 1.67, 1.22], "Si16": [0.02, -2.0, 1.23], "Si8": [2.22, 0.69, -0.57], "O135": [3.27, -0.47, -0.21], "O134": [2.74, 1.94, 0.3], "O235": [2.45, 1.03, -2.14], "Si27": [1.86, -1.49, 2.62], "O209": [1.28, -2.25, -2.48], "Si28": [0.63, 2.27, 2.73], "O191": [0.58, 0.04, -3.66], "O205": [0.4, 2.5, -2.74], "Si160": [1.4, 1.38, -3.32], "Si6": [0.28, -3.97, -0.02], "Si4": [-1.89, 3.51, 0.0], "Si23": [-3.01, 0.97, 2.44], "Si25": [-1.86, -2.57, 2.54]}, "PBEsol's initial-state changes of the near atoms' lines, with no hole, eV": {"Si7 2p": 0.2, "Si17 2p": 0.06, "Si16 2p": 0.06, "Si8 2p": 0.01, "O135 1s": 0.02, "O134 1s": 0.01, "O235 1s": -0.01, "Si27 2p": 0.03, "O209 1s": -0.02, "Si28 2p": 0.04, "O191 1s": 0.0, "O205 1s": -0.02, "Si160 2p": -0.01, "Si6 2p": 0.0, "Si4 2p": 0.01, "Si23 2p": 0.01, "Si25 2p": 0.01}}, {"charge": "−1", "net_spin_moment_mu_B": 0, "Fermi levels at which our DFT code's HSE06 has it lowest of the charges that stayed at the defect, in eV over the valence edge of Si where that layer comes nearest, in a gap of 1.13 eV": [0.95, 1.13], "place": "0.4 Å into the Si from interface 2", "atoms_with_a_hole": [{"atom": "Si7", "which": "0.0 Å from the defect's centre", "place": "0.4 Å into the Si from interface 2", "bonds_angstrom": {"Si17": 2.352, "Si16": 2.373, "Si8": 2.403}, "bond_angles_degrees": [100, 100, 100], "iao_charge": -0.4, "Si 2p shift, eV": {"HSE06": -1.51, "r²SCAN": -1.47, "PBEsol": -1.31}, "parts_of_PBEsol's_shift_eV": {"initial_state": -1.38, "final_state": 0.07}, "change_eV": {"HSE06": -1.72, "r²SCAN": -1.7, "PBEsol": -1.47}, "parts_of_PBEsol's_change_eV": {"initial_state": -1.2, "final_state": -0.27}, "size_check_eV": -0.01}, {"atom": "O235", "which": "3.4 Å from the defect's centre", "place": "1.4 Å into the amorphous SiO₂ from interface 2", "bonds_angstrom": {"Si160": 1.604, "Si8": 1.649}, "bond_angles_degrees": [129], "iao_charge": -0.92, "O 1s shift, eV": {"HSE06": -1.54, "r²SCAN": -1.51, "PBEsol": -1.44}, "parts_of_PBEsol's_shift_eV": {"initial_state": -0.7, "final_state": -0.74}, "change_eV": {"HSE06": -0.83, "r²SCAN": -0.8, "PBEsol": -0.72}, "parts_of_PBEsol's_change_eV": {"initial_state": -0.66, "final_state": -0.06}, "size_check_eV": -0.02}], "near_atoms_angstrom": {"Si7": [0.0, 0.0, 0.0], "Si17": [-0.76, 1.64, 1.5], "Si16": [0.26, -1.82, 1.5], "Si8": [2.29, 0.7, -0.22], "O235": [2.65, 1.05, -1.79], "O135": [3.4, -0.44, 0.13], "O209": [1.55, -2.19, -2.2], "O134": [2.88, 1.96, 0.62], "O191": [0.85, 0.11, -3.44], "O205": [0.66, 2.59, -2.49], "Si160": [1.66, 1.44, -2.99], "Si27": [2.08, -1.44, 2.95], "Si4": [-1.61, 3.52, 0.34], "Si6": [0.53, -3.85, 0.32], "Si28": [0.85, 2.34, 3.05], "Si23": [-2.72, 1.04, 2.74], "Si25": [-1.57, -2.49, 2.83]}, "PBEsol's initial-state changes of the near atoms' lines, with no hole, eV": {"Si7 2p": -1.2, "Si17 2p": -0.54, "Si16 2p": -0.53, "Si8 2p": -0.64, "O235 1s": -0.66, "O135 1s": -0.53, "O209 1s": -0.39, "O134 1s": -0.54, "O191 1s": -0.44, "O205 1s": -0.44, "Si160 2p": -0.48, "Si27 2p": -0.44, "Si4 2p": -0.41, "Si6 2p": -0.38, "Si28 2p": -0.44, "Si23 2p": -0.36, "Si25 2p": -0.35}}], "agreement_of_the_functionals_on_the_changes": {"margin": 0.1, "all methods": {"on_each_atom's_sign": {"agree": 2, "disagree": 0, "too_close_to_tell": 1}, "on_each_pair's_order": {"agree": 3, "disagree": 0}}, "r²SCAN against HSE06": {"on_each_atom's_sign": {"agree": 2, "disagree": 0, "too_close_to_tell": 1}, "on_each_pair's_order": {"agree": 3, "disagree": 0}, "mean_difference": 0.0133, "mean_absolute_difference_as_percent_of_the_mean_size": 2.3, "mean_absolute_difference_in_changes_between_atoms_as_percent_of_their_mean_size": 2.4}, "PBEsol against HSE06": {"on_each_atom's_sign": {"agree": 2, "disagree": 0, "too_close_to_tell": 1}, "on_each_pair's_order": {"agree": 3, "disagree": 0}, "mean_difference": 0.113, "mean_absolute_difference_as_percent_of_the_mean_size": 14.8, "mean_absolute_difference_in_changes_between_atoms_as_percent_of_their_mean_size": 15.9}}, "median minutes for one hole on 32 CPUs, with each functional starting from the last one's orbitals": {"PBEsol": 4.8, "r²SCAN": 6.1, "HSE06": 21.1}, "run_times": ["single points of the ground state in VASP, in PBEsol, then r²SCAN, then HSE06, 3 runs (257 to 258 atoms): 2,171 to 3,364 s each on 32 vCPUs (AMD EPYC, Intel Xeon).", "single points with a core hole in VASP, in PBEsol, then r²SCAN, then HSE06, 12 runs (257 to 258 atoms): 1,149 to 3,217 s each on 32 vCPUs (AMD EPYC, Intel Xeon).", "single points with a core hole in VASP, in PBEsol, then r²SCAN (257 atoms): 955 s on 32 vCPUs (AMD EPYC)."]}